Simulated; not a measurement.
{"property": "adsorption energy", "adsorbate": "SiF2", "adsorbate_name": "silicon difluoride", "adsorbate_formula": "F2Si", "surface": "bare TiN(100)", "series": ["Adsorption of SiF2 on the metals, nitrides and oxides that meet in selective deposition, changing the surface"], "definition": "The energy of the slab with one adsorbate, less those of the relaxed clean slab and the free adsorbate, so that a negative one means binding. It has no zero-point, thermal or spin–orbit term.", "method": "Plane-wave PAW DFT, with a dipole correction and Gaussian smearing of 0.2 eV, extrapolated to none. r²SCAN+rVV10 relaxed the slabs at a cutoff of 570 eV with a shifted 2×2 mesh, and their energies are single points with a Γ-centred 3×3 mesh. rev-vdW-DF2 and vdW-DF2 each relaxed the lowest structure and its references again, with no search of its own (so a looser form may be lower in it) and with the slab scaled to its own lattice, at 510 eV (570 for vdW-DF2). The free adsorbate is in a box, at Γ with 0.01 eV of smearing. The DFT code's cutoffs are the middle of a smooth edge, and its single points have its search for lower electronic states. The slab's runs have no spin.", "slab": "The slab was cut from the bulk crystal, with 4 atomic layers. The lowest 2 are held at the bulk's places. Its cell has 52 Ti and 52 N, and one adsorbate on one side, which is 0.86 per nm².", "search": "The learned potential PET-MAD with D3 and another learned potential proposed poses from 208 starts and 24 further moves. DFT took a few steps in 6 trials, and went on to relax 2. The search was for the whole molecule, and didn't look for its reactions, whose products may lie much lower. Starts were put in contact, so a barrier may lie between the gas and a structure here.", "known_errors": "Against 5 measured energies of small molecules on RuO₂, IrO₂ and TiN, r²SCAN+rVV10 failed our check. It missed them by 0.47 eV on average (41% of their mean), mostly binding too strongly. The other methods' errors in the energies were 31% in rev-vdW-DF2, 17% in vdW-DF2 and 36% in RPBE. None of those adsorbates had F or Si. Against the RPA on its own structures, on Cu, Ru, Mo and TiN, r²SCAN+rVV10 bound molecules more strongly by 0.42 eV on average (44%, in 38 cases), and atoms and radicals by 0.45 eV (12%, in 17). rev-vdW-DF2 did so by 21% and 13%. In 70 random cases, two searches that were at least as thorough as this one differed by over 0.05 eV in five (by up to 1.2 eV, or about 50%), and in a sixth only one of them found a minimum with the molecule whole. So a lower structure is missed in a few per cent or more. In 25 cases, 1.3 to 2 times the area moved the energy by 0.02 eV on average (1%), and 0.19 at most. On ten metallic faces two more held layers moved CO's and O's energies by 0.06 eV on average (2%), and by 0.13 at most. ", "adsorption_energy_eV": {"r²SCAN+rVV10": -2.19, "rev-vdW-DF2": -1.75, "vdW-DF2": -1.44}, "agreement": "The 3 functionals agree on the sign. They span 0.75 eV, or 34% of r²SCAN+rVV10's value.", "in_r²SCAN+rVV10": {"geometry": {"about": "A bond here is a distance within 0.4 Å of the sum of two covalent radii, or 0.3 Å with H.", "binding": "Its Si is bonded to 1 N of the surface; 2 of its F are each bonded to 1 Ti of the surface.", "bonds_to_the_surface": {"adsorbate Si (which had bonds to 2 F) to surface N (which had bonds to 5 Ti)": {"ang": [1.8], "bond_index_ICOBI": [0.8]}, "adsorbate F (which had bonds to 1 Si) to surface Ti (which had 5 N among its neighbours)": {"ang": [2.19, 2.19], "bond_index_ICOBI": [0.2, 0.2]}}, "height_of_its_lowest_Si_over_the_outermost_N_and_Ti_ang": 1.94, "its_most_changed_bonds_free_and_adsorbed_ang": {"Si–F": [[1.599, 1.719], [1.599, 1.719]]}, "angles_free_and_adsorbed_deg": {"at its bonded Si": [[100.6], [91.1]]}, "largest_move_in_the_slab_but_for_H_ang": {"Ti": 0.12}, "shortest_distance_to_its_periodic_images_ang": 8.84}, "parts_of_the_energy_eV": {"straining_the_slab": 0.35, "straining_the_adsorbate": 0.43, "joining_the_two_in_those_shapes": -2.97}, "rVV10's_term_within_the_whole_eV": -0.28, "bader_charges_e": {"net_on_the_adsorbate's_atoms": -0.03, "at_its_closest_bonds_before_and_after": {"adsorbate Si (which had bonds to 2 F)": [1.75, 1.74], "surface N (which had bonds to 5 Ti)": [-1.78, -2.1], "adsorbate F (which had bonds to 1 Si)": [-0.88, -0.89], "surface Ti (which had 5 N among its neighbours)": [1.84, 1.9]}}, "dipole_of_the_free_adsorbate_debye": 0.97, "work_function_clean_and_covered_eV": [2.78, 3.49], "d_band_centre_of_the_clean_site_from_the_fermi_level_eV": {"Ti": 0.83}, "vibrations": {"about": "Harmonic and unscaled. The slab is fixed but for atoms bonded to the adsorbate (unless 6.5 or more times as heavy as their partner), so some modes are partly the slab's. The zero-point change is with all of it fixed. The adsorbed list has only modes with over 12% of their kinetic energy on the adsorbate, so it may lack the Si–N stretching against the surface, in which mostly the slab's lighter atom moves. Modes against the surface are rough, and those under 100 cm⁻¹ aren't listed.", "free_per_cm": [864, 845, 340], "adsorbed_per_cm": [683, 599, 578, 516, 362, 307, 304, 274, 272, 263, 186, 136, 122, 107], "change_of_zero_point_energy_on_adsorption_eV": 0.05}, "other_relaxed_structures": [{"binding": "Its Si is bonded to 1 N and 1 Ti of the surface; 1 of its F is bonded to 1 Ti of the surface.", "closest_bonds": ["adsorbate Si (which had bonds to 2 F) to surface Ti (which had 5 N among its neighbours), 2.53 Å", "adsorbate Si (which had bonds to 2 F) to surface N (which had bonds to 5 Ti), 1.81 Å"], "energy_from_the_same_zero_eV": -2.12}], "structure": {"about": "In Å, from the slab's nearest atom, with z along the outward normal.", "cell_ang": [[10.77, 0.0, 0.0], [0.0, 10.77, 0.0], [0.0, 0.0, 23.0]], "adsorbate": ["Si -0.01 -0.01 1.80", "F 0.35 -1.68 1.98", "F -1.69 -0.32 1.98"], "nearest_atoms_of_the_slab": ["N 0.00 0.00 0.00", "Ti 0.44 -2.17 -0.16", "Ti -2.17 -0.41 -0.16", "N -2.49 1.68 -0.09", "N 2.51 -1.65 -0.09", "Ti 2.17 0.44 -0.20", "Ti -0.41 2.18 -0.20", "N -1.66 -2.50 -0.11", "N 0.84 -4.15 -0.07", "N -4.15 -0.83 -0.07", "N 1.67 2.51 -0.09"]}}, "as_the_other_functionals_relaxed_it": {"rev-vdW-DF2": {"lattice_longer_by_percent": 0.1, "bond_from_its_Si_to_N_ang": 1.83}, "vdW-DF2": {"lattice_longer_by_percent": 2.5, "bond_from_its_Si_to_N_ang": 1.85}}, "orbital_levels_from_the_vacuum_eV": {"about": "An empty level within 1.2 eV of the vacuum is left out.", "r²SCAN+rVV10": {"free_adsorbate": {"highest_filled": -7.35, "lowest_empty": -2.88}}}, "runs_below": "They are those on the slab with its adsorbate, and any that ran out of memory. The references' had like inputs, and are left out with their warnings. The first steps were stopped after six on purpose, which the DFT code can call a failure.", "run_times": ["relaxations with a learned potential, and not DFT (107 atoms): 21 s on one shared H100.", "search for poses with the learned potential PET-MAD-S 1.6.0 and D3 (107 atoms): 302 s on 16 vCPUs (AMD EPYC).", "r²SCAN+rVV10 first steps from several poses in the DFT code, 2 runs (107 atoms): 278 to 524 s each on 8 vCPUs (AMD EPYC).", "r²SCAN+rVV10 forces at displaced structures, for vibrations, in the DFT code (107 atoms): 2,084 s on 8 vCPUs (AMD EPYC).", "run in the DFT code that needed more memory: 528 s on 8 vCPUs (AMD EPYC).", "r²SCAN+rVV10 single point (107 atoms): 274 s on 16 vCPUs (AMD EPYC).", "r²SCAN+rVV10 single point (107 atoms): 313 s on 8 vCPUs (AMD EPYC).", "rev-vdW-DF2 relaxation (107 atoms): 89 s on 8 vCPUs (AMD EPYC).", "rev-vdW-DF2 single point (107 atoms): 85 s on 8 vCPUs (AMD EPYC).", "vdW-DF2 relaxation (107 atoms): 124 s on 8 vCPUs (AMD EPYC).", "vdW-DF2 single point (107 atoms): 106 s on 8 vCPUs (AMD EPYC)."]}